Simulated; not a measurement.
{"material": "amorphous Nb₀.₉B₀.₁O₂.₄ on 4H-SiC", "family": "amorphous insulators on GaN and silicon carbide", "design": {"channel": "4H-SiC", "host": "Nb", "guest": "B", "share": 0.1, "nitrogen": 0}, "what": "one periodic stack of amorphous Nb₀.₉B₀.₁O₂.₄ and 4H-SiC(0001), with two interfaces", "formula": "Nb25B3C120H24O79Si120", "method": "Quenched from the melt with the learned potential PET-MAD, and partly relaxed in r²SCAN with the channel's inner planes held. The barriers use this stack's line-up, HSE06 edges for the channel, and dielectric-dependent PBE0 edges for the vibrating glass. The channel is two mirrored halves, whose backs are capped with hydrogen and face each other across a gap.", "check_against_measurements": {"summary": "Barriers for holes were compared with 18 photoemission values from three groups, mostly of simple oxides on GaN. A change of insulator within one group's values was 0.63 eV off, against 1.03 eV for predicting no change, but among the metal oxides alone it was hardly better than predicting no change. Barriers for electrons failed the same check (1.6 eV off, no better than no change), and oxynitrides, the interface's own dipole and the other properties are unchecked.", "properties": {"barrier for holes": {"bar": "missed, with an error in a change of 0.63 eV, where 0.5 was allowed and predicting no change gives 1.03", "least_change_taken_as_resolved": "0.65 eV"}}, "failed": {"barrier for electrons": "an error in a change of 1.63 eV, against a bar of 0.50 and 1.60 for predicting no change"}}, "known_limit": "Against 12 measured cases on GaN and SiC, ten of this method's conduction edges were within about 0.8 eV, as often high as low. MgO's was about 3 eV too low, and that of an oxide of Al and Ti 1.5 eV too high. So a change in the barrier for electrons between insulators was no better than predicting none.", "caveats": ["By our own rule, a cell is partly crystallised if its cations' strongest Bragg peak is over half a perfect crystal's. Glassy ones have 0.15 to 0.4 of it, and some lie between.", "The hybrid's gaps of these glasses can miss those of real films by about 2 eV either way. Silica's is 9.9 eV against a measured 8.9 (Afanas'ev and Stesmans, 2000), and MgO's barriers on GaN are 2.3 eV for holes and 0.1 for electrons, against a measured 1.2 and 2.8 (Supardan and colleagues, 2019)."], "quench_ps": 13.8, "partly_crystallised": false, "strongest_bragg_peak_of_the_cations": 0.441, "barriers_ev": {"electrons": -0.709, "holes": 2.902}, "r2scan_gap_at_one_k_point_ev": 1.312, "largest_force_left_ev_angstrom": 0.145, "structure_from_learned_potential": {"lattice_angstrom": [[9.228, 5.328, 0.0], [-9.228, 5.328, 0.0], [0.0, 0.0, 49.326]], "sites_fractional": [["Si", 0.9994, 0.5017, 0.5557], ["Si", 0.164, 0.837, 0.5562], ["Si", 0.9994, 0.0023, 0.5555], ["Si", 0.167, 0.3388, 0.5555], ["Si", 0.3371, 0.6708, 0.5558], ["Si", 0.3349, 0.1701, 0.5558], ["Si", 0.4976, 0.5002, 0.5556], ["Si", 0.6661, 0.8372, 0.5562], ["Si", 0.5005, 0.9998, 0.5558], ["Si", 0.6634, 0.3353, 0.5567], ["Si", 0.8347, 0.6729, 0.5564], ["Si", 0.837, 0.1718, 0.5561], ["C", 0.1676, 0.6701, 0.5442], ["C", 0.3334, 0.0018, 0.5437], ["C", 0.167, 0.17, 0.5437], ["C", 0.3335, 0.5031, 0.5426], ["C", 0.5006, 0.8354, 0.5422], ["C", 0.4997, 0.3355, 0.5424], ["C", 0.666, 0.6688, 0.5439], ["C", 0.8335, 0.0032, 0.5434], ["C", 0.6676, 0.1695, 0.544], ["C", 0.8322, 0.5029, 0.5441], ["C", 0.9997, 0.8366, 0.5422], ["C", 0.0007, 0.3367, 0.5423], ["Si", 0.1669, 0.6673, 0.5051], ["Si", 0.3332, 0.0001, 0.505], ["Si", 0.1667, 0.1672, 0.5049], ["Si", 0.3333, 0.5006, 0.5046], ["Si", 0.5001, 0.8335, 0.5045], ["Si", 0.5, 0.3337, 0.5046], ["Si", 0.6665, 0.667, 0.5051], ["Si", 0.8332, 0.0005, 0.5049], ["Si", 0.6668, 0.1672, 0.5051], ["Si", 0.8329, 0.5004, 0.5052], ["Si", 0.9998, 0.8338, 0.5045], ["Si", 0.0001, 0.3338, 0.5044], ["C", 0.1667, 0.5, 0.4919], ["C", 0.3333, 0.8333, 0.4919], ["C", 0.1667, 1.0, 0.4919], ["C", 0.3333, 0.3333, 0.4919], ["C", 0.5, 0.6667, 0.4919], ["C", 0.5, 0.1667, 0.4919], ["C", 0.6667, 0.5, 0.4919], ["C", 0.8333, 0.8333, 0.4919], ["C", 0.6667, 1.0, 0.4919], ["C", 0.8333, 0.3333, 0.4919], ["C", 0.0, 0.6667, 0.4919], ["C", 0.0, 0.1667, 0.4919], ["Si", 0.1667, 0.5, 0.4535], ["Si", 0.3333, 0.8333, 0.4535], ["Si", 0.1667, 1.0, 0.4535], ["Si", 0.3333, 0.3333, 0.4535], ["Si", 0.5, 0.6667, 0.4535], ["Si", 0.5, 0.1667, 0.4535], ["Si", 0.6667, 0.5, 0.4535], ["Si", 0.8333, 0.8333, 0.4535], ["Si", 0.6667, 1.0, 0.4535], ["Si", 0.8333, 0.3333, 0.4535], ["Si", 0.0, 0.6667, 0.4535], ["Si", 0.0, 0.1667, 0.4535], ["C", 0.1667, 0.6667, 0.4407], ["C", 0.3333, 0.0, 0.4407], ["C", 0.1667, 0.1667, 0.4407], ["C", 0.3333, 0.5, 0.4407], ["C", 0.5, 0.8333, 0.4407], ["C", 0.5, 0.3333, 0.4407], ["C", 0.6667, 0.6667, 0.4407], ["C", 0.8333, 0.0, 0.4407], ["C", 0.6667, 0.1667, 0.4407], ["C", 0.8333, 0.5, 0.4407], ["C", 0.0, 0.8333, 0.4407], ["C", 0.0, 0.3333, 0.4407], ["Si", 0.1667, 0.6667, 0.4024], ["Si", 0.3333, 0.0, 0.4024], ["Si", 0.1667, 0.1667, 0.4024], ["Si", 0.3333, 0.5, 0.4024], ["Si", 0.5, 0.8333, 0.4024], ["Si", 0.5, 0.3333, 0.4024], ["Si", 0.6667, 0.6667, 0.4024], ["Si", 0.8333, 0.0, 0.4024], ["Si", 0.6667, 0.1667, 0.4024], ["Si", 0.8333, 0.5, 0.4024], ["Si", 0.0, 0.8333, 0.4024], ["Si", 0.0, 0.3333, 0.4024], ["C", 1.0, 0.5, 0.3898], ["C", 0.1667, 0.8333, 0.3898], ["C", 0.0, 0.0, 0.3898], ["C", 0.1667, 0.3333, 0.3898], ["C", 0.3333, 0.6667, 0.3898], ["C", 0.3333, 0.1667, 0.3898], ["C", 0.5, 0.5, 0.3898], ["C", 0.6667, 0.8333, 0.3898], ["C", 0.5, 1.0, 0.3898], ["C", 0.6667, 0.3333, 0.3898], ["C", 0.8333, 0.6667, 0.3898], ["C", 0.8333, 0.1667, 0.3898], ["Si", 1.0, 0.5, 0.3514], ["Si", 0.1667, 0.8333, 0.3514], ["Si", 0.0, 0.0, 0.3514], ["Si", 0.1667, 0.3333, 0.3514], ["Si", 0.3333, 0.6667, 0.3514], ["Si", 0.3333, 0.1667, 0.3514], ["Si", 0.5, 0.5, 0.3514], ["Si", 0.6667, 0.8333, 0.3514], ["Si", 0.5, 1.0, 0.3514], ["Si", 0.6667, 0.3333, 0.3514], ["Si", 0.8333, 0.6667, 0.3514], ["Si", 0.8333, 0.1667, 0.3514], ["C", 0.1667, 0.6667, 0.3386], ["C", 0.3333, 0.0, 0.3386], ["C", 0.1667, 0.1667, 0.3386], ["C", 0.3333, 0.5, 0.3386], ["C", 0.5, 0.8333, 0.3386], ["C", 0.5, 0.3333, 0.3386], ["C", 0.6667, 0.6667, 0.3386], ["C", 0.8333, 0.0, 0.3386], ["C", 0.6667, 0.1667, 0.3386], ["C", 0.8333, 0.5, 0.3386], ["C", 0.0, 0.8333, 0.3386], ["C", 0.0, 0.3333, 0.3386], ["H", 0.1667, 0.6667, 0.3169], ["H", 0.3333, 0.0, 0.3169], ["H", 0.1667, 0.1667, 0.3169], ["H", 0.3333, 0.5, 0.3169], ["H", 0.5, 0.8333, 0.3169], ["H", 0.5, 0.3333, 0.3169], ["H", 0.6667, 0.6667, 0.3169], ["H", 0.8333, 0.0, 0.3169], ["H", 0.6667, 0.1667, 0.3169], ["H", 0.8333, 0.5, 0.3169], ["H", 0.0, 0.8333, 0.3169], ["H", 0.0, 0.3333, 0.3169], ["Si", 0.0019, 0.5021, 0.9999], ["Si", 0.1675, 0.8396, 0.9996], ["Si", 0.0031, 0.0027, 0.0015], ["Si", 0.1691, 0.3392, 0.9999], ["Si", 0.3337, 0.6711, 0.9996], ["Si", 0.3344, 0.1719, 0.9996], ["Si", 0.5013, 0.5027, 0.0007], ["Si", 0.672, 0.8375, 0.9996], ["Si", 0.4979, 0.9994, 0.999], ["Si", 0.6702, 0.3338, 0.9984], ["Si", 0.8337, 0.6705, 0.0016], ["Si", 0.8346, 0.1702, 0.9996], ["C", 0.1672, 0.6711, 0.0124], ["C", 0.3347, 0.0047, 0.0125], ["C", 0.1689, 0.1717, 0.0129], ["C", 0.335, 0.5048, 0.0129], ["C", 0.5026, 0.8354, 0.0119], ["C", 0.5034, 0.3354, 0.0121], ["C", 0.6663, 0.6693, 0.0134], ["C", 0.8359, 0.0041, 0.0128], ["C", 0.6656, 0.1664, 0.0121], ["C", 0.8341, 0.5014, 0.0122], ["C", 0.0017, 0.8357, 0.0138], ["C", 0.0013, 0.3357, 0.013], ["Si", 0.1666, 0.6675, 0.0507], ["Si", 0.3337, 0.001, 0.0507], ["Si", 0.1672, 0.1678, 0.051], ["Si", 0.3335, 0.5011, 0.051], ["Si", 0.5005, 0.8336, 0.0505], ["Si", 0.5008, 0.3332, 0.0506], ["Si", 0.6662, 0.6672, 0.0512], ["Si", 0.8336, 0.0009, 0.0509], ["Si", 0.6661, 0.1664, 0.0505], ["Si", 0.8333, 0.4997, 0.0507], ["Si", 0.0007, 0.8336, 0.0514], ["Si", 0.0002, 0.3335, 0.0509], ["C", 0.1667, 0.5, 0.0637], ["C", 0.3333, 0.8333, 0.0637], ["C", 0.1667, 1.0, 0.0637], ["C", 0.3333, 0.3333, 0.0637], ["C", 0.5, 0.6667, 0.0637], ["C", 0.5, 0.1667, 0.0637], ["C", 0.6667, 0.5, 0.0637], ["C", 0.8333, 0.8333, 0.0637], ["C", 0.6667, 1.0, 0.0637], ["C", 0.8333, 0.3333, 0.0637], ["C", 0.0, 0.6667, 0.0637], ["C", 0.0, 0.1667, 0.0637], ["Si", 0.1667, 0.5, 0.1021], ["Si", 0.3333, 0.8333, 0.1021], ["Si", 0.1667, 1.0, 0.1021], ["Si", 0.3333, 0.3333, 0.1021], ["Si", 0.5, 0.6667, 0.1021], ["Si", 0.5, 0.1667, 0.1021], ["Si", 0.6667, 0.5, 0.1021], ["Si", 0.8333, 0.8333, 0.1021], ["Si", 0.6667, 1.0, 0.1021], ["Si", 0.8333, 0.3333, 0.1021], ["Si", 0.0, 0.6667, 0.1021], ["Si", 0.0, 0.1667, 0.1021], ["C", 0.1667, 0.6667, 0.1149], ["C", 0.3333, 0.0, 0.1149], ["C", 0.1667, 0.1667, 0.1149], ["C", 0.3333, 0.5, 0.1149], ["C", 0.5, 0.8333, 0.1149], ["C", 0.5, 0.3333, 0.1149], ["C", 0.6667, 0.6667, 0.1149], ["C", 0.8333, 0.0, 0.1149], ["C", 0.6667, 0.1667, 0.1149], ["C", 0.8333, 0.5, 0.1149], ["C", 0.0, 0.8333, 0.1149], ["C", 0.0, 0.3333, 0.1149], ["Si", 0.1667, 0.6667, 0.1531], ["Si", 0.3333, 0.0, 0.1531], ["Si", 0.1667, 0.1667, 0.1531], ["Si", 0.3333, 0.5, 0.1531], ["Si", 0.5, 0.8333, 0.1531], ["Si", 0.5, 0.3333, 0.1531], ["Si", 0.6667, 0.6667, 0.1531], ["Si", 0.8333, 0.0, 0.1531], ["Si", 0.6667, 0.1667, 0.1531], ["Si", 0.8333, 0.5, 0.1531], ["Si", 0.0, 0.8333, 0.1531], ["Si", 0.0, 0.3333, 0.1531], ["C", 1.0, 0.5, 0.1658], ["C", 0.1667, 0.8333, 0.1658], ["C", 0.0, 0.0, 0.1658], ["C", 0.1667, 0.3333, 0.1658], ["C", 0.3333, 0.6667, 0.1658], ["C", 0.3333, 0.1667, 0.1658], ["C", 0.5, 0.5, 0.1658], ["C", 0.6667, 0.8333, 0.1658], ["C", 0.5, 1.0, 0.1658], ["C", 0.6667, 0.3333, 0.1658], ["C", 0.8333, 0.6667, 0.1658], ["C", 0.8333, 0.1667, 0.1658], ["Si", 1.0, 0.5, 0.2042], ["Si", 0.1667, 0.8333, 0.2042], ["Si", 0.0, 0.0, 0.2042], ["Si", 0.1667, 0.3333, 0.2042], ["Si", 0.3333, 0.6667, 0.2042], ["Si", 0.3333, 0.1667, 0.2042], ["Si", 0.5, 0.5, 0.2042], ["Si", 0.6667, 0.8333, 0.2042], ["Si", 0.5, 1.0, 0.2042], ["Si", 0.6667, 0.3333, 0.2042], ["Si", 0.8333, 0.6667, 0.2042], ["Si", 0.8333, 0.1667, 0.2042], ["C", 0.1667, 0.6667, 0.217], ["C", 0.3333, 0.0, 0.217], ["C", 0.1667, 0.1667, 0.217], ["C", 0.3333, 0.5, 0.217], ["C", 0.5, 0.8333, 0.217], ["C", 0.5, 0.3333, 0.217], ["C", 0.6667, 0.6667, 0.217], ["C", 0.8333, 0.0, 0.217], ["C", 0.6667, 0.1667, 0.217], ["C", 0.8333, 0.5, 0.217], ["C", 0.0, 0.8333, 0.217], ["C", 0.0, 0.3333, 0.217], ["H", 0.1667, 0.6667, 0.2387], ["H", 0.3333, 0.0, 0.2387], ["H", 0.1667, 0.1667, 0.2387], ["H", 0.3333, 0.5, 0.2387], ["H", 0.5, 0.8333, 0.2387], ["H", 0.5, 0.3333, 0.2387], ["H", 0.6667, 0.6667, 0.2387], ["H", 0.8333, 0.0, 0.2387], ["H", 0.6667, 0.1667, 0.2387], ["H", 0.8333, 0.5, 0.2387], ["H", 0.0, 0.8333, 0.2387], ["H", 0.0, 0.3333, 0.2387], ["O", 0.8638, 0.3644, 0.6391], ["Nb", 0.7951, 0.2327, 0.8262], ["Nb", 0.7543, 0.5751, 0.9033], ["O", 0.6833, 0.3275, 0.9653], ["Nb", 0.675, 0.3323, 0.7664], ["O", 0.6578, 0.8456, 0.5891], ["O", 0.2664, 0.9571, 0.9209], ["O", 0.9838, 0.96, 0.9206], ["O", 0.0949, 0.3075, 0.736], ["O", 0.4534, 0.0961, 0.877], ["O", 0.5617, 0.7824, 0.8092], ["O", 0.6848, 0.1339, 0.9161], ["O", 0.1683, 0.4768, 0.6324], ["O", 0.8544, 0.0852, 0.6961], ["O", 0.9893, 0.3488, 0.9228], ["Nb", 0.5693, 0.0341, 0.8826], ["O", 0.9835, 0.1918, 0.6393], ["Nb", 0.488, 0.3016, 0.6156], ["O", 0.1832, 0.3591, 0.9669], ["O", 0.8191, 0.5081, 0.7484], ["O", 0.1671, 0.357, 0.5888], ["Nb", 0.8257, 0.5134, 0.6483], ["O", 0.4672, 0.1665, 0.6409], ["Nb", 0.8517, 0.0311, 0.6566], ["O", 0.6434, 0.332, 0.5897], ["O", 0.9967, 0.4883, 0.589], ["O", 0.6986, 0.8461, 0.9667], ["O", 0.9781, 0.3083, 0.8226], ["O", 0.6338, 0.5807, 0.8216], ["Nb", 0.2849, 0.3732, 0.7501], ["O", 0.4757, 0.9763, 0.9661], ["O", 0.4181, 0.8801, 0.7219], ["O", 0.998, 0.993, 0.589], ["O", 0.9236, 0.3817, 0.7097], ["O", 0.6765, 0.9814, 0.6409], ["O", 0.6844, 0.7108, 0.917], ["B", 0.3409, 0.1181, 0.755], ["O", 0.9696, 0.6858, 0.6358], ["O", 0.5845, 0.9257, 0.7612], ["O", 0.7167, 0.3262, 0.8029], ["O", 0.0078, 0.7852, 0.7149], ["Nb", 0.8288, 0.7166, 0.8305], ["Nb", 0.7961, 0.2875, 0.9376], ["O", 0.3566, 0.6746, 0.5892], ["Nb", 0.3373, 0.8451, 0.9387], ["O", 0.8607, 0.8919, 0.8112], ["Nb", 0.8258, 0.8148, 0.9423], ["Nb", 0.9007, 0.2175, 0.7259], ["O", 0.5432, 0.43, 0.9141], ["O", 0.3478, 0.1797, 0.5889], ["O", 0.8136, 0.6597, 0.868], ["O", 0.4889, 0.1755, 0.7579], ["Nb", 0.0011, 0.8501, 0.6121], ["O", 0.8786, 0.0655, 0.7588], ["Nb", 0.1511, 0.4921, 0.9401], ["B", 0.5914, 0.8956, 0.8257], ["O", 0.1372, 0.6541, 0.7269], ["Nb", 0.758, 0.929, 0.7821], ["O", 0.8289, 0.5375, 0.6856], ["Nb", 0.944, 0.5811, 0.7186], ["Nb", 0.9914, 0.3469, 0.6137], ["O", 0.3233, 0.1819, 0.9662], ["Nb", 0.5507, 0.593, 0.7883], ["O", 0.3945, 0.8834, 0.6376], ["O", 0.3155, 0.4919, 0.9228], ["O", 0.8613, 0.1931, 0.5891], ["O", 0.7837, 0.4197, 0.9114], ["O", 0.7004, 0.0298, 0.8124], ["O", 0.1623, 0.9768, 0.637], ["O", 0.1771, 0.8615, 0.9665], ["O", 0.3163, 0.0485, 0.6926], ["O", 0.1444, 0.8413, 0.5893], ["O", 0.3526, 0.5121, 0.7802], ["Nb", 0.1631, 0.0307, 0.9388], ["O", 0.9092, 0.6966, 0.9229], ["O", 0.7644, 0.2327, 0.7505], ["O", 0.8504, 0.6976, 0.5894], ["O", 0.5722, 0.4468, 0.7734], ["O", 0.2062, 0.7962, 0.6771], ["O", 0.243, 0.2045, 0.9203], ["O", 0.362, 0.3613, 0.6331], ["O", 0.8294, 0.6858, 0.9691], ["Nb", 0.391, 0.3821, 0.9366], ["O", 0.3188, 0.6761, 0.9663], ["O", 0.2825, 0.2035, 0.7616], ["O", 0.4065, 0.4536, 0.7246], ["O", 0.4792, 0.484, 0.5887], ["O", 0.5012, 0.9823, 0.5887], ["O", 0.186, 0.664, 0.9237], ["O", 0.2557, 0.9822, 0.7464], ["O", 0.8312, 0.1813, 0.9668], ["O", 0.8874, 0.8916, 0.644], ["O", 0.4641, 0.8792, 0.9103], ["B", 0.5009, 0.9035, 0.7416], ["O", 0.0061, 0.4911, 0.9669], ["O", 0.6908, 0.7433, 0.7663], ["Nb", 0.3068, 0.9758, 0.6566], ["Nb", 0.3418, 0.5064, 0.616], ["O", 0.5514, 0.9046, 0.851], ["O", 0.9367, 0.6619, 0.8154], ["O", 0.0081, 0.9931, 0.9685], ["O", 0.4962, 0.4942, 0.9677], ["Nb", 0.5224, 0.8575, 0.615], ["Nb", 0.2148, 0.8649, 0.7134], ["O", 0.4774, 0.6758, 0.6332], ["O", 0.6485, 0.4715, 0.6361], ["O", 0.7432, 0.1977, 0.862]]}, "structure_after_r2scan": {"lattice_angstrom": [[9.228, 5.328, 0.0], [-9.228, 5.328, 0.0], [0.0, 0.0, 49.326]], "sites_fractional": [["Si", 0.9981, 0.4974, 0.5555], ["Si", 0.1633, 0.8326, 0.5558], ["Si", 0.9987, 0.9978, 0.5555], ["Si", 0.166, 0.3348, 0.5549], ["Si", 0.3358, 0.6665, 0.5555], ["Si", 0.3327, 0.1658, 0.5552], ["Si", 0.4961, 0.4958, 0.5554], ["Si", 0.6654, 0.8334, 0.5555], ["Si", 0.499, 0.9957, 0.5556], ["Si", 0.661, 0.3305, 0.5566], ["Si", 0.8333, 0.6683, 0.5559], ["Si", 0.8362, 0.1677, 0.5555], ["C", 0.1665, 0.6662, 0.5441], ["C", 0.3324, 0.9982, 0.5435], ["C", 0.1654, 0.1663, 0.5435], ["C", 0.3326, 0.4996, 0.5424], ["C", 0.4994, 0.8319, 0.5421], ["C", 0.4983, 0.3318, 0.5423], ["C", 0.6647, 0.665, 0.5438], ["C", 0.8331, 0.9995, 0.5432], ["C", 0.6664, 0.1657, 0.544], ["C", 0.8307, 0.4985, 0.5442], ["C", 0.999, 0.8328, 0.5421], ["C", 0.9999, 0.3335, 0.542], ["Si", 0.1667, 0.6666, 0.505], ["Si", 0.3331, 0.9995, 0.5048], ["Si", 0.1663, 0.1665, 0.5047], ["Si", 0.3332, 0.5, 0.5044], ["Si", 0.4998, 0.8329, 0.5043], ["Si", 0.4998, 0.3331, 0.5045], ["Si", 0.6662, 0.6662, 0.5049], ["Si", 0.8332, 0.9998, 0.5047], ["Si", 0.6666, 0.1665, 0.5051], ["Si", 0.8325, 0.4995, 0.5051], ["Si", 0.9998, 0.8332, 0.5044], ["Si", 1.0, 0.3334, 0.5043], ["C", 0.1667, 0.5, 0.4919], ["C", 0.3333, 0.8333, 0.4919], ["C", 0.1667, 1.0, 0.4919], ["C", 0.3333, 0.3333, 0.4919], ["C", 0.5, 0.6667, 0.4919], ["C", 0.5, 0.1667, 0.4919], ["C", 0.6667, 0.5, 0.4919], ["C", 0.8333, 0.8333, 0.4919], ["C", 0.6667, 1.0, 0.4919], ["C", 0.8333, 0.3333, 0.4919], ["C", 0.0, 0.6667, 0.4919], ["C", 0.0, 0.1667, 0.4919], ["Si", 0.1667, 0.5, 0.4535], ["Si", 0.3333, 0.8333, 0.4535], ["Si", 0.1667, 1.0, 0.4535], ["Si", 0.3333, 0.3333, 0.4535], ["Si", 0.5, 0.6667, 0.4535], ["Si", 0.5, 0.1667, 0.4535], ["Si", 0.6667, 0.5, 0.4535], ["Si", 0.8333, 0.8333, 0.4535], ["Si", 0.6667, 1.0, 0.4535], ["Si", 0.8333, 0.3333, 0.4535], ["Si", 0.0, 0.6667, 0.4535], ["Si", 0.0, 0.1667, 0.4535], ["C", 0.1667, 0.6667, 0.4407], ["C", 0.3333, 0.0, 0.4407], ["C", 0.1667, 0.1667, 0.4407], ["C", 0.3333, 0.5, 0.4407], ["C", 0.5, 0.8333, 0.4407], ["C", 0.5, 0.3333, 0.4407], ["C", 0.6667, 0.6667, 0.4407], ["C", 0.8333, 0.0, 0.4407], ["C", 0.6667, 0.1667, 0.4407], ["C", 0.8333, 0.5, 0.4407], ["C", 0.0, 0.8333, 0.4407], ["C", 0.0, 0.3333, 0.4407], ["Si", 0.1667, 0.6667, 0.4024], ["Si", 0.3333, 0.0, 0.4024], ["Si", 0.1667, 0.1667, 0.4024], ["Si", 0.3333, 0.5, 0.4024], ["Si", 0.5, 0.8333, 0.4024], ["Si", 0.5, 0.3333, 0.4024], ["Si", 0.6667, 0.6667, 0.4024], ["Si", 0.8333, 0.0, 0.4024], ["Si", 0.6667, 0.1667, 0.4024], ["Si", 0.8333, 0.5, 0.4024], ["Si", 0.0, 0.8333, 0.4024], ["Si", 0.0, 0.3333, 0.4024], ["C", 1.0, 0.5, 0.3898], ["C", 0.1667, 0.8333, 0.3898], ["C", 0.0, 0.0, 0.3898], ["C", 0.1667, 0.3333, 0.3898], ["C", 0.3333, 0.6667, 0.3898], ["C", 0.3333, 0.1667, 0.3898], ["C", 0.5, 0.5, 0.3898], ["C", 0.6667, 0.8333, 0.3898], ["C", 0.5, 1.0, 0.3898], ["C", 0.6667, 0.3333, 0.3898], ["C", 0.8333, 0.6667, 0.3898], ["C", 0.8333, 0.1667, 0.3898], ["Si", 1.0, 0.5, 0.3514], ["Si", 0.1667, 0.8333, 0.3514], ["Si", 0.0, 0.0, 0.3514], ["Si", 0.1667, 0.3333, 0.3514], ["Si", 0.3333, 0.6667, 0.3514], ["Si", 0.3333, 0.1667, 0.3514], ["Si", 0.5, 0.5, 0.3514], ["Si", 0.6667, 0.8333, 0.3514], ["Si", 0.5, 1.0, 0.3514], ["Si", 0.6667, 0.3333, 0.3514], ["Si", 0.8333, 0.6667, 0.3514], ["Si", 0.8333, 0.1667, 0.3514], ["C", 0.1667, 0.6667, 0.3386], ["C", 0.3333, 0.0, 0.3386], ["C", 0.1667, 0.1667, 0.3386], ["C", 0.3333, 0.5, 0.3386], ["C", 0.5, 0.8333, 0.3386], ["C", 0.5, 0.3333, 0.3386], ["C", 0.6667, 0.6667, 0.3386], ["C", 0.8333, 0.0, 0.3386], ["C", 0.6667, 0.1667, 0.3386], ["C", 0.8333, 0.5, 0.3386], ["C", 0.0, 0.8333, 0.3386], ["C", 0.0, 0.3333, 0.3386], ["H", 0.1667, 0.6667, 0.3169], ["H", 0.3333, 0.0, 0.3169], ["H", 0.1667, 0.1667, 0.3169], ["H", 0.3333, 0.5, 0.3169], ["H", 0.5, 0.8333, 0.3169], ["H", 0.5, 0.3333, 0.3169], ["H", 0.6667, 0.6667, 0.3169], ["H", 0.8333, 0.0, 0.3169], ["H", 0.6667, 0.1667, 0.3169], ["H", 0.8333, 0.5, 0.3169], ["H", 0.0, 0.8333, 0.3169], ["H", 0.0, 0.3333, 0.3169], ["Si", 0.0012, 0.5003, 0.0006], ["Si", 0.1671, 0.8369, 0.9996], ["Si", 0.0021, 0.9999, 0.001], ["Si", 0.168, 0.3369, 0.9999], ["Si", 0.3328, 0.6684, 0.9998], ["Si", 0.3337, 0.1699, 0.9996], ["Si", 0.5001, 0.5003, 0.0007], ["Si", 0.6721, 0.8344, 0.9993], ["Si", 0.4982, 0.9973, 0.9992], ["Si", 0.6694, 0.3305, 0.9981], ["Si", 0.8329, 0.6666, 0.0019], ["Si", 0.8339, 0.1671, 0.9998], ["C", 0.1671, 0.6694, 0.0125], ["C", 0.3345, 0.0028, 0.0122], ["C", 0.1677, 0.1692, 0.0125], ["C", 0.334, 0.5025, 0.0128], ["C", 0.5026, 0.8331, 0.0117], ["C", 0.5032, 0.3335, 0.0117], ["C", 0.6658, 0.6666, 0.0132], ["C", 0.8356, 0.0016, 0.0125], ["C", 0.6654, 0.1641, 0.012], ["C", 0.833, 0.4984, 0.0122], ["C", 0.001, 0.8334, 0.0135], ["C", 0.0005, 0.3333, 0.0129], ["Si", 0.1666, 0.6673, 0.0509], ["Si", 0.3337, 0.0007, 0.0507], ["Si", 0.1667, 0.1673, 0.0509], ["Si", 0.3333, 0.5007, 0.051], ["Si", 0.5007, 0.8331, 0.0505], ["Si", 0.5009, 0.3329, 0.0506], ["Si", 0.666, 0.6667, 0.0512], ["Si", 0.8336, 0.0004, 0.0509], ["Si", 0.666, 0.166, 0.0506], ["Si", 0.8329, 0.4991, 0.0508], ["Si", 0.0006, 0.8333, 0.0513], ["Si", 0.0001, 0.3329, 0.051], ["C", 0.1667, 0.5, 0.0637], ["C", 0.3333, 0.8333, 0.0637], ["C", 0.1667, 1.0, 0.0637], ["C", 0.3333, 0.3333, 0.0637], ["C", 0.5, 0.6667, 0.0637], ["C", 0.5, 0.1667, 0.0637], ["C", 0.6667, 0.5, 0.0637], ["C", 0.8333, 0.8333, 0.0637], ["C", 0.6667, 1.0, 0.0637], ["C", 0.8333, 0.3333, 0.0637], ["C", 0.0, 0.6667, 0.0637], ["C", 0.0, 0.1667, 0.0637], ["Si", 0.1667, 0.5, 0.1021], ["Si", 0.3333, 0.8333, 0.1021], ["Si", 0.1667, 1.0, 0.1021], ["Si", 0.3333, 0.3333, 0.1021], ["Si", 0.5, 0.6667, 0.1021], ["Si", 0.5, 0.1667, 0.1021], ["Si", 0.6667, 0.5, 0.1021], ["Si", 0.8333, 0.8333, 0.1021], ["Si", 0.6667, 1.0, 0.1021], ["Si", 0.8333, 0.3333, 0.1021], ["Si", 0.0, 0.6667, 0.1021], ["Si", 0.0, 0.1667, 0.1021], ["C", 0.1667, 0.6667, 0.1149], ["C", 0.3333, 0.0, 0.1149], ["C", 0.1667, 0.1667, 0.1149], ["C", 0.3333, 0.5, 0.1149], ["C", 0.5, 0.8333, 0.1149], ["C", 0.5, 0.3333, 0.1149], ["C", 0.6667, 0.6667, 0.1149], ["C", 0.8333, 0.0, 0.1149], ["C", 0.6667, 0.1667, 0.1149], ["C", 0.8333, 0.5, 0.1149], ["C", 0.0, 0.8333, 0.1149], ["C", 0.0, 0.3333, 0.1149], ["Si", 0.1667, 0.6667, 0.1531], ["Si", 0.3333, 0.0, 0.1531], ["Si", 0.1667, 0.1667, 0.1531], ["Si", 0.3333, 0.5, 0.1531], ["Si", 0.5, 0.8333, 0.1531], ["Si", 0.5, 0.3333, 0.1531], ["Si", 0.6667, 0.6667, 0.1531], ["Si", 0.8333, 0.0, 0.1531], ["Si", 0.6667, 0.1667, 0.1531], ["Si", 0.8333, 0.5, 0.1531], ["Si", 0.0, 0.8333, 0.1531], ["Si", 0.0, 0.3333, 0.1531], ["C", 1.0, 0.5, 0.1658], ["C", 0.1667, 0.8333, 0.1658], ["C", 0.0, 0.0, 0.1658], ["C", 0.1667, 0.3333, 0.1658], ["C", 0.3333, 0.6667, 0.1658], ["C", 0.3333, 0.1667, 0.1658], ["C", 0.5, 0.5, 0.1658], ["C", 0.6667, 0.8333, 0.1658], ["C", 0.5, 1.0, 0.1658], ["C", 0.6667, 0.3333, 0.1658], ["C", 0.8333, 0.6667, 0.1658], ["C", 0.8333, 0.1667, 0.1658], ["Si", 1.0, 0.5, 0.2042], ["Si", 0.1667, 0.8333, 0.2042], ["Si", 0.0, 0.0, 0.2042], ["Si", 0.1667, 0.3333, 0.2042], ["Si", 0.3333, 0.6667, 0.2042], ["Si", 0.3333, 0.1667, 0.2042], ["Si", 0.5, 0.5, 0.2042], ["Si", 0.6667, 0.8333, 0.2042], ["Si", 0.5, 1.0, 0.2042], ["Si", 0.6667, 0.3333, 0.2042], ["Si", 0.8333, 0.6667, 0.2042], ["Si", 0.8333, 0.1667, 0.2042], ["C", 0.1667, 0.6667, 0.217], ["C", 0.3333, 0.0, 0.217], ["C", 0.1667, 0.1667, 0.217], ["C", 0.3333, 0.5, 0.217], ["C", 0.5, 0.8333, 0.217], ["C", 0.5, 0.3333, 0.217], ["C", 0.6667, 0.6667, 0.217], ["C", 0.8333, 0.0, 0.217], ["C", 0.6667, 0.1667, 0.217], ["C", 0.8333, 0.5, 0.217], ["C", 0.0, 0.8333, 0.217], ["C", 0.0, 0.3333, 0.217], ["H", 0.1667, 0.6667, 0.2387], ["H", 0.3333, 0.0, 0.2387], ["H", 0.1667, 0.1667, 0.2387], ["H", 0.3333, 0.5, 0.2387], ["H", 0.5, 0.8333, 0.2387], ["H", 0.5, 0.3333, 0.2387], ["H", 0.6667, 0.6667, 0.2387], ["H", 0.8333, 0.0, 0.2387], ["H", 0.6667, 0.1667, 0.2387], ["H", 0.8333, 0.5, 0.2387], ["H", 0.0, 0.8333, 0.2387], ["H", 0.0, 0.3333, 0.2387], ["O", 0.8564, 0.3502, 0.637], ["Nb", 0.7903, 0.1561, 0.8246], ["Nb", 0.736, 0.5489, 0.9038], ["O", 0.6805, 0.3179, 0.9648], ["Nb", 0.6531, 0.258, 0.767], ["O", 0.6567, 0.8394, 0.5886], ["O", 0.2865, 0.9652, 0.9215], ["O", 0.9869, 0.9296, 0.9201], ["O", 0.0684, 0.2412, 0.7402], ["O", 0.4745, 0.0439, 0.871], ["O", 0.5516, 0.7031, 0.8111], ["O", 0.6878, 0.1089, 0.9148], ["O", 0.1676, 0.4701, 0.632], ["O", 0.8448, 0.0369, 0.6942], ["O", 0.979, 0.3473, 0.9225], ["Nb", 0.5813, 0.9809, 0.883], ["O", 0.9801, 0.1797, 0.6386], ["Nb", 0.479, 0.2847, 0.6154], ["O", 0.1797, 0.3554, 0.9666], ["O", 0.803, 0.4335, 0.7494], ["O", 0.1661, 0.3502, 0.5884], ["Nb", 0.8169, 0.4931, 0.6486], ["O", 0.4513, 0.1433, 0.6402], ["Nb", 0.845, 0.0137, 0.6543], ["O", 0.6358, 0.3206, 0.5897], ["O", 0.9958, 0.4808, 0.5888], ["O", 0.6992, 0.8378, 0.9663], ["O", 0.967, 0.2234, 0.8154], ["O", 0.627, 0.5006, 0.8206], ["Nb", 0.2588, 0.2952, 0.7524], ["O", 0.4788, 0.9748, 0.9659], ["O", 0.4043, 0.8003, 0.7202], ["O", 0.9987, 0.9845, 0.5889], ["O", 0.9033, 0.3163, 0.71], ["O", 0.6715, 0.9754, 0.6391], ["O", 0.6818, 0.7004, 0.917], ["B", 0.321, 0.0386, 0.7542], ["O", 0.9532, 0.6671, 0.6357], ["O", 0.5512, 0.8405, 0.7624], ["O", 0.6993, 0.2458, 0.8026], ["O", 0.9989, 0.7207, 0.7174], ["Nb", 0.82, 0.6473, 0.8298], ["Nb", 0.7841, 0.2656, 0.9372], ["O", 0.3553, 0.6676, 0.5889], ["Nb", 0.3398, 0.84, 0.9396], ["O", 0.8518, 0.8141, 0.8066], ["Nb", 0.8225, 0.7986, 0.9427], ["Nb", 0.8809, 0.1528, 0.726], ["O", 0.5245, 0.4166, 0.9153], ["O", 0.3403, 0.1703, 0.5885], ["O", 0.7995, 0.6272, 0.8675], ["O", 0.4679, 0.1004, 0.759], ["Nb", 0.9987, 0.8378, 0.6115], ["O", 0.8461, 0.9795, 0.7559], ["Nb", 0.1423, 0.4906, 0.9405], ["B", 0.5878, 0.8207, 0.8274], ["O", 0.1251, 0.5811, 0.722], ["Nb", 0.7377, 0.848, 0.7808], ["O", 0.819, 0.4896, 0.6867], ["Nb", 0.9274, 0.5167, 0.7192], ["Nb", 0.9923, 0.3377, 0.6128], ["O", 0.3221, 0.1784, 0.966], ["Nb", 0.5308, 0.5151, 0.7898], ["O", 0.3836, 0.8583, 0.6376], ["O", 0.3034, 0.4855, 0.9227], ["O", 0.8617, 0.185, 0.5885], ["O", 0.7521, 0.3852, 0.9102], ["O", 0.6879, 0.9511, 0.8117], ["O", 0.1515, 0.952, 0.6392], ["O", 0.1772, 0.8562, 0.9662], ["O", 0.3243, 0.9949, 0.6944], ["O", 0.1446, 0.8331, 0.5891], ["O", 0.3304, 0.428, 0.7833], ["Nb", 0.1641, 0.0216, 0.9392], ["O", 0.8927, 0.6621, 0.923], ["O", 0.7372, 0.156, 0.7492], ["O", 0.8478, 0.6888, 0.5889], ["O", 0.5495, 0.3703, 0.7725], ["O", 0.1806, 0.7538, 0.6746], ["O", 0.2256, 0.1945, 0.9211], ["O", 0.3542, 0.3471, 0.6327], ["O", 0.8283, 0.6736, 0.9691], ["Nb", 0.3743, 0.374, 0.9381], ["O", 0.3176, 0.6725, 0.9663], ["O", 0.2564, 0.1204, 0.7589], ["O", 0.3723, 0.3822, 0.726], ["O", 0.476, 0.4764, 0.5885], ["O", 0.4975, 0.9748, 0.5887], ["O", 0.1798, 0.6633, 0.9241], ["O", 0.2432, 0.9012, 0.7459], ["O", 0.8295, 0.173, 0.9666], ["O", 0.875, 0.8737, 0.6408], ["O", 0.4636, 0.8484, 0.9117], ["B", 0.4766, 0.8211, 0.7416], ["O", 0.0068, 0.4915, 0.9675], ["O", 0.6561, 0.6593, 0.7651], ["Nb", 0.3023, 0.951, 0.657], ["Nb", 0.3409, 0.4972, 0.6159], ["O", 0.5602, 0.8369, 0.8529], ["O", 0.9297, 0.5835, 0.8189], ["O", 0.0063, 0.9875, 0.9678], ["O", 0.4907, 0.4918, 0.9676], ["Nb", 0.5192, 0.8464, 0.6136], ["Nb", 0.2047, 0.7922, 0.7117], ["O", 0.4811, 0.666, 0.6323], ["O", 0.6399, 0.4514, 0.6367], ["O", 0.7677, 0.1241, 0.8609]]}, "definitions": "The barrier for holes is the channel's valence edge less the insulator's, and that for electrons is the insulator's conduction edge less the channel's. By our own rule, the glass's valence edge passes over one filled level for every 20 anions, which in oxides usually puts it 0.2 to 0.7 eV under the highest, and with nitrogen can put it further. Its conduction edge passes over up to as many empty levels that are spread over fewer than ten atoms.", "run_times": ["r²SCAN and HSE06 on the channel's crystal (8 atoms): 8 s on 16 vCPUs (Intel Xeon).", "melt, quench and vibrations of the glass with PET-MAD, 6 runs (102 atoms): 2,247 to 5,126 s each on 4 vCPUs (AMD EPYC).", "r²SCAN relaxation of the glass in the DFT code, 6 runs (102 atoms): 232 to 1,225 s each on 16 vCPUs (AMD EPYC, Intel Xeon).", "levels of the glass in the DFT code, once with HSE06 and twice with dielectric-dependent PBE0, 6 runs (102 atoms): 323 to 608 s each on 16 vCPUs (AMD EPYC, Intel Xeon).", "melt and quench of the insulator on the channel with PET-MAD, 10 runs (275 atoms): 744 to 1,250 s each on 16 vCPUs (AMD EPYC, Intel Xeon).", "r²SCAN relaxation of the stack in the DFT code, 10 runs (371 atoms): 296 to 880 s each on 16 vCPUs (Intel Xeon)."]}